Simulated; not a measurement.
{"title": "HCl breaking its H–Cl bond, on bare Cu(111)", "sort": "an etchant's dissociation", "process": "chemical etching, by neutral molecules or atoms in a vacuum, with no ions, light or solvent", "equation": "the surface + HCl(g) → Cl (on 3 Cu) + H (on 3 Cu)", "notation": "A star marks an atom that is bound to the rest of the solid, a dot a dangling bond, and (g) one molecule or atom in the gas.", "surface": "bare Cu(111).", "molecules": ["HCl, hydrogen chloride"], "series": [{"series": "A molecule breaks one of its bonds on a bare surface (the surface: bare Cu(111))", "what_changes": "the etchant", "here": "HCl"}, {"series": "A molecule breaks one of its bonds on a bare surface (the etchant: HCl)", "what_changes": "the surface and its site", "here": "bare Cu(111)"}], "method": {"slab": "The slab was cut from the bulk crystal, with 4 atomic layers. The lowest 2 are held at the bulk's places. For this record DFT relaxed all but the 32 held atoms of the slab's 64 (Cu₆₄), in a periodic cell of 10.07 by 10.07 Å at 120° (0.88 nm²) that is 22.5 Å high.", "dft": "Plane-wave PAW DFT, with a cutoff of 510 eV (around which the plane waves fade out), a 4×4 mesh of k-points shifted from Γ by 0.5 and 0.5 of a step, Gaussian smearing of 0.2 eV and a dipole correction. Each gas is one molecule in a box, at the same cutoff. Structures were converged on r²SCAN+rVV10's own forces, to 0.03 eV/Å unless a doubt says otherwise, by our optimiser, in which a learned potential only chooses the next point. Each energy is then a single point with a search for lower electronic states, magnetic ones included. The values in rev-vdW-DF2 and RPBE are such single points on r²SCAN+rVV10's structures, and not those methods' own minima or saddles. RPBE has no dispersion term, so can put a state that dispersion binds, as it does a large adsorbed molecule, far too high.", "search": "Paths were searched with the potential PET-MAD (PET-MAD-S 1.6, learned from r²SCAN without spin), with D3(BJ) added. From 1 choice of reacting atoms it relaxed 111 poses with the bonds half made, tried to climb from 16 of them to saddles, and drove the bonds from 10 other starts, and found 26 paths, repeats included. 4 of the lowest paths were then tried in DFT. The record gives one that runs downhill from the gas if there is one, and otherwise the lowest, preferring those without side reactions. Each saddle has a negative curvature in DFT, and was followed down on both sides. A lower path, or another reaction altogether, may exist. Any barrier between the gas and the path's start wasn't searched for in DFT. Beside those counts, a second search from 34 new starts, with another learned potential, offered DFT two further paths. The path that is given came from it. The lowest product was sought from poses of the whole gas, and then by 414 relaxations in another learned potential, with the fragments set down at random sites or as in like cases' products. DFT relaxed 4 of the forms that those searches gave. The times that are listed leave out those searches' runs on the potentials.", "zero_point_terms": "They are harmonic, from the vibrations of 4 atoms at and around the reacting bonds, with all the others held.", "warnings": "The optimiser's points go through the program's interface for dynamics, which can warn of a trajectory's energy whenever the search jumps to an unrelated structure. A real change of electronic state at a given structure shows against its single point, and is then listed as a doubt."}, "known_errors": ["This sort of step hasn't been checked against measurements. Where 17 saddles from the same search were set against experiments, mostly for small molecules on silicon and metals, r²SCAN+rVV10's energy from the gas was off by 0.38 eV on average (70% of their mean size), and too low in 16. In a related check of 14 measured bonds of H, O, Cl and I atoms to metals, r²SCAN+rVV10 overbound by a mean 12% (28% in the four with a halogen), where RPBE erred by 5%.", "In a random 44 steps with a whole barrier, a harder search from another seed moved that by a mean 0.04 eV (3%), and lowered no highest saddle by over 0.05 eV, but in two it found only a barrier 0.3 or 0.5 eV (5 or 48%) higher. Of eight with a partial or stray path, it lowered one by 1.05 eV (75% of those barriers' mean). Of 11 with no barrier, it gave a saddle in one. ", "Energies are electronic ones, extrapolated to no smearing, with no zero-point, thermal or entropy terms and no spin–orbit coupling. They hold for this slab and coverage, and the slab's size wasn't varied for this case."], "reacting_bonds": {"mechanism_searched": "One H–Cl bond parts. The halves were drawn towards open atoms of the surface, but are free to end anywhere, or to part further.", "site_and_mechanism": "with Cl drawn to Cu and H to Cu", "bonds_to_break": ["Cl65–H66"], "pairs_that_the_search_drew_together": ["Cu49–Cl65", "Cu50–H66"]}, "outcome": "One saddle was found on the path.", "values": [{"quantity": "barrier", "definition": "The energy of the saddle less that of the path's start.", "eV": {"r²SCAN+rVV10": 0.14, "rev-vdW-DF2": 0.23, "RPBE": 0.41}, "agreement": "The slab's 2 methods with dispersion span 0.09 eV, or 64% of r²SCAN+rVV10's value.", "zero_point_term_to_add_eV": {"r²SCAN+rVV10": -0.1}}, {"quantity": "saddle's energy from the gas", "definition": "The energy of the saddle less that of the reactants apart. It's negative where the saddle lies below the gas's level.", "eV": {"r²SCAN+rVV10": -0.1, "rev-vdW-DF2": 0.06, "RPBE": 0.53}, "agreement": "The slab's 2 methods with dispersion disagree on the sign, and span 0.16 eV. RPBE, without dispersion, has the opposite sign to r²SCAN+rVV10.", "zero_point_term_to_add_eV": {"r²SCAN+rVV10": -0.1}}, {"quantity": "reverse barrier", "definition": "The energy of the saddle less that of the path's end.", "eV": {"r²SCAN+rVV10": 1.55, "rev-vdW-DF2": 1.28, "RPBE": 1.14}, "agreement": "The slab's 2 methods with dispersion span 0.27 eV, or 17% of r²SCAN+rVV10's value.", "zero_point_term_to_add_eV": {"r²SCAN+rVV10": -0.12}}, {"quantity": "largest rise", "definition": "Each method's own largest rise from one state to a later one, between the reactants and the products, among the states that it calculated. In r²SCAN+rVV10 it's from the path's start to the saddle.", "eV": {"r²SCAN+rVV10": 0.14, "rev-vdW-DF2": 0.23, "RPBE": 0.53}, "agreement": "The slab's 2 methods with dispersion span 0.09 eV, or 64% of r²SCAN+rVV10's value.", "zero_point_term_to_add_eV": {"r²SCAN+rVV10": -0.1}}, {"quantity": "adsorption energy", "definition": "The energy of the path's start less that of the reactants apart. It's negative where the gas binds, before it reacts. Only places near the reacting sites were searched.", "eV": {"r²SCAN+rVV10": -0.24, "rev-vdW-DF2": -0.17, "RPBE": 0.12}, "agreement": "The slab's 2 methods with dispersion agree on the sign, and span 0.07 eV, or 29% of r²SCAN+rVV10's value. RPBE, without dispersion, has the opposite sign to r²SCAN+rVV10.", "zero_point_term_to_add_eV": {"r²SCAN+rVV10": 0.0}}, {"quantity": "reaction energy", "definition": "The energy of the path's end less that of the reactants apart. It's negative where the step releases energy. The product is the minimum in which this path ends, and may not be the lowest.", "eV": {"r²SCAN+rVV10": -1.65, "rev-vdW-DF2": -1.22, "RPBE": -0.61}, "agreement": "The slab's 2 methods with dispersion agree on the sign, and span 0.43 eV, or 26% of r²SCAN+rVV10's value. RPBE, without dispersion, has the same sign as r²SCAN+rVV10.", "zero_point_term_to_add_eV": {"r²SCAN+rVV10": 0.02}}], "rate_constants": {"about": "log₁₀ of rates in s⁻¹ over one saddle at one site, by harmonic transition-state theory. Each takes its method's energies, and r²SCAN+rVV10's quantum vibrations of the atoms that the zero-point terms cover, with those under 50 cm⁻¹ raised to that. The spread is that of the methods with dispersion. It isn't the whole error, since tunnelling, other paths, anharmonic motion and the other atoms' entropy are left out. None is given where a barrier is too low for the theory, or from a molecule that the method binds by under 3kT. They haven't been checked against measurements, and aren't rates of growth or etching.", "tables": [{"of": "From the gas over the saddle. It's for a free site and an ideal gas at 1 Torr, and holds while adsorbed molecules mostly desorb again. None is given where they would mostly fill the site.", "rates": [{"celsius": 25, "log10_per_second": {"r²SCAN+rVV10": null, "rev-vdW-DF2": 4.0, "RPBE": -4.0}}, {"celsius": 250, "log10_per_second": {"r²SCAN+rVV10": null, "rev-vdW-DF2": 3.8, "RPBE": -0.7}}, {"celsius": 600, "log10_per_second": {"r²SCAN+rVV10": null, "rev-vdW-DF2": 4.0, "RPBE": 1.2}}]}, {"of": "From the path's start over the saddle. The molecule can desorb instead, so this doesn't rank gases by how readily they react.", "rates": [{"celsius": 25, "log10_per_second": {"r²SCAN+rVV10": 11.2, "rev-vdW-DF2": 9.7, "RPBE": null}, "spread_in_decades": 1.5}, {"celsius": 250, "log10_per_second": {"r²SCAN+rVV10": 11.4, "rev-vdW-DF2": 10.6, "RPBE": null}, "spread_in_decades": 0.8}, {"celsius": 600, "log10_per_second": {"r²SCAN+rVV10": 11.6, "rev-vdW-DF2": null, "RPBE": null}}]}, {"of": "Backwards from the path's end over the saddle.", "rates": [{"celsius": 25, "log10_per_second": {"r²SCAN+rVV10": -10.9, "rev-vdW-DF2": -6.4, "RPBE": -4.0}, "spread_in_decades": 4.5}, {"celsius": 250, "log10_per_second": {"r²SCAN+rVV10": -0.1, "rev-vdW-DF2": 2.5, "RPBE": 3.8}, "spread_in_decades": 2.6}, {"celsius": 600, "log10_per_second": {"r²SCAN+rVV10": 5.7, "rev-vdW-DF2": 7.2, "RPBE": 8.0}, "spread_in_decades": 1.5}]}]}, "notes": ["A separate search over sites and conformers found no product of this equation alone that lies more than 0.05 eV below this path's."], "states": {"about": "All of these are r²SCAN+rVV10's, unless a key names another method. An atom's number is its place in the cell, and a bonded neighbour is any atom within about 1.3 times the sum of the covalent radii, which at a saddle can be a mere contact. Energies count from the surface before the step, with any arriving gas far away. An imaginary wavenumber is from DFT's curvature along a direction that the optimiser's model gave, so its size is a lower limit. Stiff vibrations are the harmonic ones above 1300 cm⁻¹, of the atoms around the reacting bonds alone. Where a molecule has no bound empty level, its LUMO is a state of its box. A d band's centre is taken from 10 eV below the Fermi level to 5 eV above. The dipole is the whole cell's, and is positive where its positive end is on top.", "in_order": [{"state": "the surface before the step", "is": "a minimum", "bonded_neighbours_Å": {"Cu49": "9 Cu at 2.50 to 2.52", "Cu50": "9 Cu at 2.50 to 2.52"}, "bader_charges_e": {"Cu49": -0.03, "Cu50": -0.03}, "work_function_eV": 4.93, "d_band_centres_from_the_fermi_level_eV": {"Cu49": -2.64, "Cu50": -2.64}, "dipole_e_Å": 0.0}, {"state": "the arriving gas", "is": "a molecule of HCl", "lengths_Å": {"Cl65–H66": 1.28}, "stiff_vibrations_per_cm": [2972], "bonded_neighbours_Å": {"Cl65": "H66 1.28", "H66": "Cl65 1.28"}, "bader_charges_e": {"Cl65": -0.29, "H66": 0.29}, "homo_lumo_gap_eV": {"r²SCAN+rVV10": 7.77}}, {"state": "the path's start", "is": "a minimum", "energy_eV": -0.24, "lengths_Å": {"Cl65–H66": 1.3, "Cu49–Cl65": 3.17, "Cu50–H66": 2.64}, "stiff_vibrations_per_cm": [2586], "bonded_neighbours_Å": {"Cu49": "9 Cu at 2.50 to 2.52", "Cu50": "9 Cu at 2.50 to 2.53", "Cl65": "H66 1.30", "H66": "Cl65 1.30"}, "bader_charges_e": {"Cu49": 0.02, "Cu50": -0.04, "Cl65": -0.33, "H66": 0.27, "sum over the atoms from the gas": -0.06}, "work_function_eV": 5.12, "dipole_e_Å": -0.09}, {"state": "the saddle", "is": "a saddle", "energy_eV": -0.1, "lengths_Å": {"Cl65–H66": 1.57, "Cu49–Cl65": 2.45, "Cu50–H66": 1.92}, "imaginary_wavenumber_per_cm": 700, "bonded_neighbours_Å": {"Cu49": "Cl65 2.45, 9 Cu at 2.52 to 2.56", "Cu50": "9 Cu at 2.50 to 2.57", "Cl65": "H66 1.57, Cu49 2.45", "H66": "Cl65 1.57"}, "bader_charges_e": {"Cu49": 0.15, "Cu50": 0.01, "Cl65": -0.42, "H66": 0.1, "sum over the atoms from the gas": -0.32}, "work_function_eV": 5.16, "dipole_e_Å": -0.1}, {"state": "the path's end", "is": "a minimum", "energy_eV": -1.65, "lengths_Å": {"Cl65–H66": 3.29, "Cu49–Cl65": 2.43, "Cu50–H66": 1.71}, "bonded_neighbours_Å": {"Cu49": "H66 1.75, Cl65 2.43, 9 Cu at 2.50 to 2.59", "Cu50": "H66 1.71, 9 Cu at 2.49 to 2.55", "Cl65": "Cu52 2.34, Cu64 2.34, Cu49 2.43", "H66": "Cu50 1.71, Cu54 1.71, Cu49 1.75"}, "bader_charges_e": {"Cu49": 0.23, "Cu50": 0.09, "Cl65": -0.55, "H66": -0.29, "sum over the atoms from the gas": -0.84}, "work_function_eV": 5.02, "dipole_e_Å": -0.03, "other_bonds_since_the_reactants": "Cu49–H66, Cu52–Cl65, Cu54–H66 and Cu64–Cl65 formed"}]}, "structures": {"about": "Positions in Å of the reacting groups and the atoms that hold them, with the vacuum along +z. The minima and saddles are r²SCAN+rVV10's. The slab is periodic in its plane, so two bonded atoms may be printed a cell apart.", "the path's start": "Cu49 -0.01 5.82 12.14; Cu50 -1.27 8.01 12.13; Cu52 1.25 3.64 12.13; Cu54 1.25 8.01 12.13; Cu64 -1.27 3.64 12.13; Cl65 -0.01 6.32 15.27; H66 0.00 7.16 14.28", "the saddle": "Cu49 -0.01 5.80 12.21; Cu50 -1.26 8.03 12.14; Cu52 1.26 3.62 12.13; Cu54 1.24 8.03 12.14; Cu64 -1.28 3.62 12.13; Cl65 -0.02 6.30 14.61; H66 -0.02 7.34 13.43", "the path's end": "Cu49 -0.01 5.86 12.25; Cu50 -1.27 8.01 12.17; Cu52 1.29 3.62 12.18; Cu54 1.25 8.01 12.17; Cu64 -1.31 3.62 12.19; Cl65 0.00 4.21 14.03; H66 -0.01 7.37 13.13"}, "run_times": ["search for the step's paths with the learned potential PET-MAD and D3(BJ) (66 atoms): 660 s on 16 vCPUs (AMD EPYC).", "starts for a second search with the learned potential PET-MAD and D3(BJ) (66 atoms): 334 s on 8 vCPUs (AMD EPYC).", "searches for saddles and their ends with a learned potential, and not DFT (66 atoms): 20 s on one shared H100.", "single points on a second search's paths with the learned potential PET-MAD and D3(BJ) (66 atoms): 29 s on 4 vCPUs (Intel Xeon).", "r²SCAN+rVV10 relaxation, with the learned potential PET-MAD choosing the steps, 6 runs (64 to 66 atoms): 105 to 186 s each on 16 vCPUs (AMD EPYC, AMD EPYC 9755, Intel Xeon 6975P-C, Intel Xeon Platinum 8375C).", "r²SCAN+rVV10 single point, with a search for lower electronic states, 9 runs (64 to 66 atoms): 592 to 1,164 s each on 16 vCPUs (AMD EPYC, Intel Xeon, Intel Xeon 6975P-C, Intel Xeon Platinum 8375C).", "r²SCAN+rVV10 relaxation of a molecule in the DFT code, with the learned potential PET-MAD choosing the steps (2 atoms): 11 s on 8 vCPUs (AMD EPYC).", "r²SCAN+rVV10 single point of a molecule in the DFT code, with a search for lower electronic states (2 atoms): 14 s on 8 vCPUs (AMD EPYC).", "r²SCAN+rVV10 search for saddles and their ends in the DFT code, with the learned potential PET-MAD choosing the steps (66 atoms): 2,262 s on 16 vCPUs (AMD EPYC).", "rev-vdW-DF2 single point of a molecule in the DFT code, with a search for lower electronic states (2 atoms): 8 s on 8 vCPUs (AMD EPYC).", "RPBE single point of a molecule in the DFT code, with a search for lower electronic states (2 atoms): 5 s on 8 vCPUs (AMD EPYC).", "rev-vdW-DF2 single point, with a search for lower electronic states (64 atoms): 215 s on 16 vCPUs (AMD EPYC).", "RPBE single point, with a search for lower electronic states (64 atoms): 267 s on 16 vCPUs (AMD EPYC).", "rev-vdW-DF2 single points on 3 structures in the DFT code, with a search for lower electronic states (66 atoms): 1,165 s on 16 vCPUs (AMD EPYC).", "RPBE single points on 3 structures in the DFT code, with a search for lower electronic states (66 atoms): 916 s on 16 vCPUs (AMD EPYC).", "r²SCAN+rVV10 force constants by finite differences in the DFT code, 4 runs (64 to 66 atoms): 262 to 943 s each on 16 vCPUs (AMD EPYC).", "r²SCAN+rVV10 force constants by finite differences in the DFT code (2 atoms): 21 s on 8 vCPUs (AMD EPYC)."]}